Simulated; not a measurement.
{"formula": "Cr2Ti3Sb(PO4)6", "space_group": "P1", "property": "band gap", "method": {"name": "HSE06, without phonons or spin–orbit coupling, but for the values that name the coupling", "program": "dft", "known_error": "In our tests on 44 magnetic insulators of 3d metals, HSE06 missed the measured gap, mostly an edge of absorption, by 0.7 eV on average, and was usually too wide."}, "notes": ["HSE06 can hold up moments and open a false gap in a compound that is really a metal, as many with one d electron or a mixed valence are.", "That is with the moments along c, and is only an estimate, since a magnet's band edges may be other states in the two methods.", "Coordinates of k are in the reciprocal axes of the conventional cell.", "The remaining notes are on the crystal's structure and ground state.", "r²SCAN+U can choose the wrong magnetic order, or give one to a crystal that really has none.", "With a U, an order of the d orbitals can distort a crystal far more than it really does."], "caution": "The crystal's structure or ground state is in some doubt; see the notes after the results.", "structure": {"cell": {"a": 8.557, "b": 8.567, "c": 8.599, "alpha": 119.54, "beta": 92.53, "gamma": 116.59}, "sites": [["Cr", "1a", 0, 0, 0], ["Cr", "1a", 0.4804, 0.9609, 0.4875], ["Ti", "1a", 0.1166, 0.2663, 0.847], ["Ti", "1a", 0.3369, 0.6689, 0.6378], ["Ti", "1a", 0.6298, 0.2652, 0.3547], ["Sb", "1a", 0.842, 0.6681, 0.1214], ["P", "1a", 0.0058, 0.7504, 0.5657], ["P", "1a", 0.253, 0.7764, 0.0301], ["P", "1a", 0.4514, 0.497, 0.2413], ["P", "1a", 0.5044, 0.4373, 0.7219], ["P", "1a", 0.7126, 0.1592, 0.9435], ["P", "1a", 0.9499, 0.1873, 0.4413], ["O", "1a", 0.0138, 0.9372, 0.7422], ["O", "1a", 0.1, 0.4161, 0.5151], ["O", "1a", 0.1316, 0.8533, 0.0055], ["O", "1a", 0.1455, 0.5568, 0.9946], ["O", "1a", 0.2009, 0.787, 0.6067], ["O", "1a", 0.2672, 0.3261, 0.0781], ["O", "1a", 0.3525, 0.3333, 0.7838], ["O", "1a", 0.3582, 0.7601, 0.8862], ["O", "1a", 0.4022, 0.9411, 0.2343], ["O", "1a", 0.4159, 0.6582, 0.403], ["O", "1a", 0.4526, 0.5234, 0.6218], ["O", "1a", 0.5092, 0.3827, 0.301], ["O", "1a", 0.5336, 0.2612, 0.5684], ["O", "1a", 0.564, 0.9644, 0.7451], ["O", "1a", 0.6058, 0.6286, 0.1946], ["O", "1a", 0.6616, 0.1613, 0.1132], ["O", "1a", 0.6889, 0.6245, 0.8819], ["O", "1a", 0.7236, 0.3438, 0.9482], ["O", "1a", 0.7551, 0.1537, 0.4155], ["O", "1a", 0.8499, 0.5378, 0.5283], ["O", "1a", 0.8952, 0.1661, 0.9552], ["O", "1a", 0.9533, 0.0413, 0.2469], ["O", "1a", 0.9648, 0.7452, 0.391], ["O", "1a", 0.9759, 0.139, 0.5849]], "relaxed_in": "r²SCAN+U (U = 1 eV on Cr and 1.4 eV on Ti)", "starting_structure": "a calculated one from the Alexandria database"}, "values": {"band_gap_eV": 1.84, "gap_type": "direct", "valence_top_at": "zone-boundary point k = (0, 0.5, 0)", "conduction_bottom_at": "zone-boundary point k = (0, 0.5, 0)", "least_direct_gap_eV": 1.84, "band_gap_with_spin_orbit_eV": 1.83, "sizes_of_the_largest_moments_within_atomic_spheres_μB": {"Cr": 3.25, "Ti": 0.7}}, "ground_state": {"method": "r²SCAN+U", "program": "dft", "energy_above_hull_meV_per_atom": 91, "band_gap_eV": 0.93, "band_gap_with_spin_orbit_eV": 0.92, "magnetic_order": "ferrimagnetic", "kind_of_order_is_decided_in_this_method": false}, "notes_on_the_results": {"notes": ["Both edges belong to the minority spin.", "The conduction bands are as low at the zone-boundary point k = (0.5, −0.5, 0), to within 0.01 eV.", "The gap with spin–orbit coupling is HSE06's, less the 0.01 eV that the coupling takes from the gap in r²SCAN+U on this structure.", "The remaining notes are on the crystal's structure and ground state.", "The crystal's relaxation moved far from the starting structure.", "The crystal's relaxation began in space group R3 with 36 atoms in the primitive cell, and didn't keep that symmetry.", "The magnetic order is undecided, since the lowest states are too close to rank with confidence."]}, "run_times": {"this_property": ["HSE06 single point with band energies (36 atoms, 3×3×3 k-mesh, bands at 8 k-points, spin-polarised): 2.1 min on 32 vCPUs (AMD EPYC)."]}}